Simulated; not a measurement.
{"formula": "KAgPb2", "space_group": "Cmcm", "property": "Bader charges", "method": {"name": "r²SCAN, with Bader's analysis of the density", "program": "our DFT code", "known_error": "In our tests on over 100 crystals, our DFT code's and VASP's mean charges of an element differed by 0.01 e in the median, and by about 0.3 e at most, in perchlorates, where our DFT code's match a calculation with all the electrons."}, "notes": ["A Bader charge is not an oxidation state: in a salt it's usually smaller, and in an alloy it also counts how the atoms share the space.", "Our own script averages the atoms' charges, and gives any maximum of the density on a bond between two like atoms of a non-metal or metalloid to those atoms.", "Electrons between the atoms, as in an electride, count as an atom's unless the density has a maximum there.", "The values leave out spin–orbit coupling."], "values": {"mean_charges_e": {"K": 0.75, "Ag": -0.39, "Pb": -0.18}, "mean_basin_volumes_Å3": {"K": 22.0, "Ag": 25.8, "Pb": 36.8}}, "structure": {"cell": {"a": 4.815, "b": 12.443, "c": 8.11}, "sites": [["K", "4c", 0, 0.0615, 0.25], ["Ag", "4c", 0, 0.7888, 0.25], ["Pb", "8f", 0, 0.3497, 0.0535]], "relaxed_in": "r²SCAN", "starting_structure": "a calculated one from the Alexandria database"}, "ground_state": {"method": "r²SCAN", "program": "our DFT code", "energy_above_hull_meV_per_atom": 32, "magnetic_order": "none"}, "run_times": {"this_property": ["Our DFT code, r²SCAN single point with Bader charges (8 atoms, 360 k-points): 46 s on 4 vCPUs (Intel Xeon)."]}}